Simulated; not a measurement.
{"property": "formation energy and charge levels of a defect in a 2D semiconductor or insulator", "host": "monolayer PtSe₂ (1T)", "formula": "PtSe2", "defect": "Ti on a site of Pt beside a vacancy on a site of Se", "symbol": "Ti_Pt–v_Se", "series": ["Atoms on a site of Pt, beside a vacancy on a site of Se, in monolayer PtSe₂, with what is put in changing", "Monolayers with Ti on the site of a cation beside a vacancy on the site of an anion, with the host changing"], "method": "Plane-wave PAW DFT in our DFT code, on a free-standing monolayer that repeats only in its plane, with no symmetry and no vibrations. r²SCAN+rVV10 made 62 rough relaxations in a cell of 36 sites at one k-point, from different sites, remade bonds, random moves and net spins, and from the lowest neutral shapes among 120 relaxations in a learned potential. The search had no starts from the learned potential PET-MAD. In 3,051 other cases its starts gave a neutral form over 0.1 eV (4% of a typical gap) below the other first starts' in 1.0%, and such a form of another defect in 2.4%. That test covered only neutral states. r²SCAN+rVV10 relaxed the lowest few at each charge in the main cell of 75 sites at Γ, and HSE06, which has no dispersion here, relaxed the lowest few of those, and each charge's shape at the next. r²SCAN+rVV10 also tried HSE06's lowest. rev-vdW-DF2 relaxed only r²SCAN+rVV10's lowest, or failing that HSE06's. Each of these three functionals has its own lattice, which is held. Forces were brought under 0.025 eV/Å. The charges from −2 to +2 were tried. The screened hybrid is a single point on HSE06's structure. It is r²SCAN with a share of exact exchange that follows the sheet's calculated screening, from 6% at short range to 100% at long range. Spin–orbit coupling is only in the values that name it, which are single points with any moment along the normal. Each listed charge's lowest state in the main cell was tested by our DFT code's search for lower electronic states. A charged cell is corrected to a lone defect by our own form of the dielectric-slab correction (after Komsa and others, Phys. Rev. X 4, 031044), with r²SCAN+rVV10's static polarisabilities and the far atoms' potentials.", "lab_check_and_known_error": "This kind missed its lab check for levels, sites and ionisation energies, and passed it for the type of doping. The levels were measured by tunnelling in Mo and W dichalcogenides on substrates, while these sheets are free, and are themselves uncertain by 0.1 to 0.35 eV. With spin–orbit shifts added, HSE06's one-electron levels missed 21 measured depths by 0.30 eV on average (14% of the gap, against a mark of 10%), mostly by being shallower, and ordered 87% of clearly different pairs rightly. Its charge transition levels missed 12 by 0.29 eV (15%), the screened hybrid's by 0.27 (14%), and both ordered only 55% rightly. HSE06 had the measured type of doping in 24 of 26 cases, and the site, shape or spin in 10 of 14, some of them measured on thicker crystals, and two hosts' ionisation energies missed by 3% on average. Before doubtful measurements were set aside those were 25 of 29, 10 of 15 and, for three hosts, 6%. No formation energy was checked against a measurement. In r²SCAN+rVV10, and mostly in Mo and W dichalcogenides, a cell about twice as large moved formation energies and levels by 0.02 eV on average (under 1% of the mean energy or gap), though a shallow carrier's can move by 0.2. In that functional VASP repeated 49 formation energies to 0.02 eV on average (0.7% of their mean size), and 99 levels to under 0.01 eV (0.3% of the gap). In 59 cases from across this kind, a search with three times the starts found an HSE06 state that was over 0.1 eV lower (4% of a typical gap) at 10 of 195 charges, by up to 0.85 eV, though at none in a Mo or W dichalcogenide.", "definitions": "A defect counts as named while its guests stay near their sites and no other atom leaves its own by most of a bond. Other defects of the same atoms, such as swaps, weren't searched in full. Charge transition levels are thermodynamic, between the lowest shapes and spins found at each charge, and include the weakly screened energy of charging a sheet in vacuum. Of the band gaps, only the screened hybrid's and G₀W₀'s have that energy too, so a level just beyond another method's edge (a negative depth) can be inside a free sheet's gap. The screened hybrid's depths can be a few tenths of an eV too large, as its gap is mostly wider than G₀W₀'s and lacks spin–orbit coupling. A substrate or a dielectric would narrow the gap, and make donors and acceptors shallower. A carrier spreads over the cell if its mean weight on the outer half of the atoms is over 60% of that on all. A charge that is only such a carrier isn't counted, and a method that doesn't hold a charge has no value for its levels. A defect that is positive at mid-gap acts as a donor, and one that is negative as an acceptor, while a neutral one may still be a deep trap. There two charges are given where a level lies within 0.1 eV, and a neutral defect's spread carrier counts as given up. The screening length is 2π times the in-plane polarisability. One-electron levels are Kohn–Sham eigenvalues above that method's valence band, aligned by the far atoms with no charge correction. They're among the ten bands on either side of the last filled one, less those that spread over the cell. Without spin or spin–orbit coupling each holds two electrons. HSE06's solid reservoirs have r²SCAN+rVV10's cells, which are scaled to its own minimum unless they hold layers, chains or molecules. In a limit that is rich in one of the host's elements, the monolayer sets the other's, and no further compound is considered. A method in which the monolayer is unstable against its elements has no such limits. Heights count from the bent sheet, and nearest atoms are in Å from the defect's middle, with z along the normal. Moments are Hirshfeld's. A small v is a vacancy.", "notes": ["HSE06 suits metals poorly, so its formation energies that rest on metallic Pt are less sure, though the levels don't rest on that. In HSE06, r²SCAN+rVV10 and rev-vdW-DF2 that metal has a cohesion of about 4.9, 6.1 and 5.9 eV an atom.", "Ti_Pt–v_Se(+2) fits the model of its charge poorly, so its correction is less sure.", "Ti_Pt–v_Se(0) has opposed moments in HSE06, which favours them, so it may be a broken-symmetry stand-in for the true spin state. Its largest moment is 0.3 μB there, and 0.2 in r²SCAN+rVV10.", "In HSE06 the level to the charge -2 lies well inside the conduction band, and isn't listed."], "host_values": {"lattice_constants_Å": {"HSE06": [3.692], "r²SCAN+rVV10": [3.684], "rev-vdW-DF2": [3.719]}, "bonds_in_HSE06_Å": {"Pt–Se": [2.5]}, "band_gap_eV": {"HSE06": 1.98, "screened hybrid": 2.47, "r²SCAN+rVV10": 1.57, "rev-vdW-DF2": 1.3, "r²SCAN+rVV10 with spin–orbit coupling": 1.4, "G₀W₀ from r²SCAN, on HSE06's structure": 2.35}, "valence_band_from_the_vacuum_eV": {"HSE06": -6.13, "screened hybrid": -6.44, "r²SCAN+rVV10": -5.95, "rev-vdW-DF2": -5.86, "r²SCAN+rVV10 with spin–orbit coupling": -5.75}, "static_screening_length_in_r²SCAN+rVV10_Å": 45.9, "formation_energy_eV_per_formula_unit": {"HSE06": -1.55, "r²SCAN+rVV10": -1.06, "rev-vdW-DF2": -0.88}}, "formation_energy_when_neutral_eV": {"caution": "Some of these results are doubtful; see the notes after them.", "from hcp Ti, fcc Pt and solid Se (P3_121)": {"HSE06": -0.22, "r²SCAN+rVV10": -0.42, "rev-vdW-DF2": -0.37}, "on the two limits": "They are lower bounds, since a guest's own compounds with the host's elements may form first, which can raise them by several eV.", "Pt-rich, with Ti from hcp Ti": {"HSE06": -0.99, "r²SCAN+rVV10": -0.95, "rev-vdW-DF2": -0.8}, "Se-rich, with Ti from hcp Ti": {"HSE06": -1.77, "r²SCAN+rVV10": -1.48, "rev-vdW-DF2": -1.24}, "notes_on_the_results": {"caution": ["The defect overlaps its images, so this value depends on the cell's size. In r²SCAN+rVV10 it moves by +0.16 eV from Γ to the zone's boundary."]}}, "energy_to_part_it_into_its_two_neutral_defects_eV": {"HSE06": 0.47, "r²SCAN+rVV10": 0.36, "rev-vdW-DF2": 0.34}, "charge_with_the_Fermi_level_at_mid_gap": {"HSE06": "0", "screened hybrid": "0", "r²SCAN+rVV10": "0", "rev-vdW-DF2": "0"}, "charges_stable_within_the_gap": {"HSE06": [1, 0, -1], "screened hybrid": [1, 0, -1]}, "charge_transition_levels": [{"transition": "(+2/+1)", "from_the_vacuum_eV": {"HSE06": -6.47, "screened hybrid": -6.52, "r²SCAN+rVV10": -6.53, "rev-vdW-DF2": -6.48, "r²SCAN+rVV10 with spin–orbit coupling": -6.5}, "above_the_valence_band_eV": {"HSE06": -0.34, "screened hybrid": -0.08, "r²SCAN+rVV10": -0.58, "rev-vdW-DF2": -0.62, "r²SCAN+rVV10 with spin–orbit coupling": -0.75}, "below_the_conduction_band_eV": {"HSE06": 2.32, "screened hybrid": 2.56, "r²SCAN+rVV10": 2.16, "rev-vdW-DF2": 1.93, "r²SCAN+rVV10 with spin–orbit coupling": 2.15}}, {"transition": "(+1/0)", "from_the_vacuum_eV": {"HSE06": -5.61, "screened hybrid": -5.61, "r²SCAN+rVV10": -5.57, "rev-vdW-DF2": -5.6, "r²SCAN+rVV10 with spin–orbit coupling": -5.55}, "above_the_valence_band_eV": {"HSE06": 0.53, "screened hybrid": 0.83, "r²SCAN+rVV10": 0.38, "rev-vdW-DF2": 0.26, "r²SCAN+rVV10 with spin–orbit coupling": 0.2}, "below_the_conduction_band_eV": {"HSE06": 1.45, "screened hybrid": 1.64, "r²SCAN+rVV10": 1.19, "rev-vdW-DF2": 1.04, "r²SCAN+rVV10 with spin–orbit coupling": 1.2}}, {"transition": "(0/-1)", "from_the_vacuum_eV": {"HSE06": -4.37, "screened hybrid": -4.36, "r²SCAN+rVV10": -4.38, "rev-vdW-DF2": -4.41, "r²SCAN+rVV10 with spin–orbit coupling": -4.36}, "above_the_valence_band_eV": {"HSE06": 1.76, "screened hybrid": 2.08, "r²SCAN+rVV10": 1.57, "rev-vdW-DF2": 1.45, "r²SCAN+rVV10 with spin–orbit coupling": 1.39}, "below_the_conduction_band_eV": {"HSE06": 0.22, "screened hybrid": 0.4, "r²SCAN+rVV10": 0.0, "rev-vdW-DF2": -0.15, "r²SCAN+rVV10 with spin–orbit coupling": 0.0}}], "agreement_of_the_methods": "HSE06, r²SCAN+rVV10 and rev-vdW-DF2 agree on the sign of the formation energy from the elements, and span 0.20 eV, or 48% of the largest. HSE06, screened hybrid, r²SCAN+rVV10 and rev-vdW-DF2 agree on its charge at mid-gap. From the vacuum, the 4 functionals' (+2/+1) levels span 0.06 eV, or 3% of HSE06's gap. From the vacuum, the 4 functionals' (+1/0) levels span 0.04 eV, or 2% of HSE06's gap. From the vacuum, the 4 functionals' (0/-1) levels span 0.05 eV, or 3% of HSE06's gap.", "states": [{"charge": 2, "method": "HSE06", "net_spin_μB": 0, "structure": "One Ti lies 0.20 Å along the normal and 0.54 Å sideways from a site of Pt, with 5 Se at 2.38, 2.50 (×2) and 2.58 (×2) Å and 2 Pt at 3.23 Å. A site of Se is empty, and around it Pt–Pt is 3.68 Å, against 3.69 Å in the perfect sheet. The two sites are 2.50 Å apart.", "Bader_charges_e": ["Ti +1.72"], "one_electron_levels_in_the_gap_eV": {"HSE06": ["0.83: empty, 62% on Se, 36% on Pt", "1.46: empty, 57% on Se, 41% on Pt", "1.85: empty, 51% on Se, 32% on Pt, 17% on Ti", "1.93: empty, 47% on Se, 28% on Pt, 25% on Ti"], "r²SCAN+rVV10 with spin–orbit coupling": ["0.27 (×2): empty", "0.84 (×2): empty", "1.21 (×2): empty", "1.25 (×2): empty", "1.36 (×2): empty"]}, "charge_correction_eV": 2.84, "nearest_atoms": ["Ti 0.00 -1.34 -0.22", "Se 0.00 -3.21 -1.68", "Se 1.76 0.24 -1.26", "Se -1.76 0.24 -1.26", "Se 1.83 -1.92 1.38", "Se -1.83 -1.92 1.38", "Pt 1.84 2.40 -0.04", "Pt -1.84 2.40 -0.04", "Pt -1.82 -4.00 -0.07", "Pt 1.82 -4.00 -0.07", "Se 0.00 3.47 -1.31", "Se 3.62 1.33 1.30", "Se -3.62 1.33 1.30", "Se 1.84 4.48 1.28", "Se -1.84 4.48 1.28", "Pt 3.65 -0.81 0.02", "Pt -3.65 -0.81 0.02"]}, {"charge": 1, "method": "HSE06", "net_spin_μB": 1, "structure": "One Ti lies 0.22 Å along the normal and 0.50 Å sideways from a site of Pt, with 5 Se at 2.38, 2.51 (×2) and 2.56 (×2) Å and 2 Pt at 3.26 Å. A site of Se is empty, and around it Pt–Pt is 3.59 Å, against 3.69 Å in the perfect sheet. The two sites are 2.50 Å apart.", "largest_moments_μB": ["Se 0.19", "Pt 0.18", "Se 0.17", "Pt 0.16"], "Bader_charges_e": ["Ti +1.73"], "one_electron_levels_in_the_gap_eV": {"HSE06": ["0.45: up, filled, 65% on Se, 33% on Pt", "1.30: up, empty, 57% on Se, 42% on Pt", "1.88: up, empty, 52% on Se, 33% on Pt, 15% on Ti", "1.95: up, empty, 48% on Se, 29% on Pt, 23% on Ti", "1.16: down, empty, 59% on Se, 38% on Pt", "1.80: down, empty, 57% on Se, 41% on Pt", "1.89: down, empty, 52% on Se, 34% on Pt, 15% on Ti", "1.97: down, empty, 50% on Se, 30% on Pt, 20% on Ti"], "r²SCAN+rVV10 with spin–orbit coupling": ["0.22: filled", "0.56: empty", "0.84: empty", "1.15: empty", "1.25 (×2): empty", "1.30 (×2): empty", "1.34: empty"]}, "charge_correction_eV": 0.71, "nearest_atoms": ["Ti 0.00 -1.32 -0.26", "Se 0.00 -3.23 -1.69", "Se 1.76 0.24 -1.30", "Se -1.76 0.24 -1.30", "Pt 1.79 2.39 -0.05", "Pt -1.80 2.39 -0.05", "Se 1.82 -1.92 1.36", "Se -1.82 -1.92 1.36", "Pt 1.82 -4.01 -0.08", "Pt -1.82 -4.01 -0.08", "Se 0.00 3.46 -1.33", "Se -3.60 1.31 1.30", "Se 3.60 1.31 1.29", "Pt 3.64 -0.82 0.00", "Pt -3.64 -0.82 0.00", "Se -1.82 4.48 1.28", "Se 1.82 4.48 1.27"]}, {"charge": 0, "method": "HSE06", "net_spin_μB": 0, "structure": "One Ti lies 0.23 Å along the normal and 0.48 Å sideways from a site of Pt, with 5 Se at 2.39, 2.52 (×2) and 2.55 (×2) Å and 2 Pt at 3.27 Å. A site of Se is empty, and around it Pt–Pt is 3.60 Å, against 3.69 Å in the perfect sheet. The two sites are 2.50 Å apart.", "largest_moments_μB": ["Se 0.34", "Se -0.34", "Pt -0.32", "Pt 0.32"], "Bader_charges_e": ["Ti +1.74"], "one_electron_levels_in_the_gap_eV": {"HSE06": ["0.50: up, filled, 65% on Se, 34% on Pt", "1.77: up, empty, 56% on Se, 39% on Pt, 5% on Ti", "1.91: up, empty, 53% on Se, 34% on Pt, 13% on Ti", "0.50: down, filled, 65% on Se, 34% on Pt", "1.78: down, empty, 56% on Se, 39% on Pt, 5% on Ti", "1.91: down, empty, 53% on Se, 34% on Pt, 13% on Ti"], "r²SCAN+rVV10 with spin–orbit coupling": ["0.44: filled", "0.50: filled", "1.15: empty", "1.19: empty", "1.28 (×2): empty", "1.33 (×3): empty"]}, "nearest_atoms": ["Ti 0.00 -1.31 -0.27", "Se 0.00 -3.24 -1.67", "Se -1.76 0.23 -1.30", "Se 1.76 0.23 -1.30", "Pt -1.80 2.37 -0.04", "Pt 1.80 2.37 -0.04", "Se 1.82 -1.92 1.36", "Se -1.82 -1.92 1.36", "Pt 1.82 -4.02 -0.07", "Pt -1.82 -4.02 -0.07", "Se 0.00 3.43 -1.30", "Se 3.62 1.31 1.28", "Se -3.62 1.31 1.28", "Pt 3.64 -0.83 -0.01", "Pt -3.64 -0.83 -0.01", "Se -1.84 4.46 1.26", "Se 1.83 4.46 1.26"], "next_states_found": [{"higher_by_eV": {"HSE06": 0.12}, "net_spin_μB": 2, "structure": "One Ti lies 0.23 Å along the normal and 0.50 Å sideways from a site of Pt, with 5 Se at 2.39, 2.52 (×2) and 2.55 (×2) Å and 2 Pt at 3.26 Å. A site of Se is empty, and around it Pt–Pt is 3.66 Å, against 3.69 Å in the perfect sheet. The two sites are 2.50 Å apart."}]}, {"charge": -1, "method": "HSE06", "net_spin_μB": 1, "structure": "One Ti lies 0.23 Å along the normal and 0.47 Å sideways from a site of Pt, with 5 Se at 2.39, 2.52 (×3) and 2.56 Å and 2 Pt at 3.29 Å. A site of Se is empty, and around it Pt–Pt is 3.57 Å, against 3.69 Å in the perfect sheet. The two sites are 2.50 Å apart. Of the host's atoms, these have drawn apart: Pt–Se from 2.50 to 3.06 Å.", "largest_moments_μB": ["Pt 0.36", "Se 0.35", "Pt 0.06"], "Bader_charges_e": ["Ti +1.74"], "one_electron_levels_in_the_gap_eV": {"HSE06": ["0.01: up, filled, 80% on Se, 20% on Pt", "0.49: up, filled, 67% on Se, 32% on Pt", "0.94: up, filled, 66% on Se, 34% on Pt", "1.89: up, empty, 56% on Se, 35% on Pt, 10% on Ti", "0.05: down, filled, 81% on Se, 19% on Pt", "0.91: down, filled, 68% on Se, 30% on Pt", "1.78: down, empty, 55% on Se, 39% on Pt, 6% on Ti"], "r²SCAN+rVV10 with spin–orbit coupling": ["0.49: filled", "0.80: filled", "0.94: filled", "1.28 (×2): empty", "1.30: empty", "1.34 (×2): empty"]}, "charge_correction_eV": 0.74, "nearest_atoms": ["Ti 0.01 -1.30 -0.26", "Se 0.00 -3.24 -1.65", "Pt 1.74 2.31 -0.01", "Se 1.73 0.21 -1.30", "Se -1.78 0.21 -1.29", "Pt -1.83 2.35 -0.03", "Se 1.83 -1.92 1.36", "Se -1.83 -1.90 1.37", "Pt 1.82 -4.02 -0.05", "Pt -1.83 -4.02 -0.05", "Se -0.02 3.39 -1.28", "Se 3.63 1.33 1.22", "Se 1.86 4.43 1.20", "Pt 3.64 -0.83 -0.02", "Se -3.65 1.30 1.29", "Se -1.84 4.45 1.25", "Pt -3.66 -0.84 0.00"], "next_states_found": [{"higher_by_eV": {"HSE06": 0.02}, "net_spin_μB": 1, "structure": "One Ti lies 0.23 Å along the normal and 0.44 Å sideways from a site of Pt, with 5 Se at 2.40 and 2.54 (×4) Å and 2 Pt at 3.30 Å. A site of Se is empty, and around it Pt–Pt is 3.58 Å, against 3.69 Å in the perfect sheet. The two sites are 2.50 Å apart."}]}], "run_times": ["r²SCAN+rVV10 single point in our DFT code (36 atoms): 16 s on 4 vCPUs (AMD EPYC).", "r²SCAN+rVV10 rough relaxations of the search, up to eight in turn, in our DFT code, 14 runs (35 atoms): 120 to 2,721 s each on 4 vCPUs (AMD EPYC 9755).", "relaxations with a learned potential, and not DFT (35 atoms): 7 s on one shared H100.", "r²SCAN+rVV10 single point in our DFT code, 7 runs (74 to 75 atoms): 33 to 164 s each on 16 vCPUs (AMD EPYC, AMD EPYC 9755).", "r²SCAN+rVV10 relaxation in our DFT code, 8 runs (74 atoms): 136 to 332 s each on 16 vCPUs (AMD EPYC 9755).", "HSE06 single point in our DFT code (75 atoms): 15 s on one H200.", "HSE06 relaxation in our DFT code, 10 runs (74 atoms): 12 to 42 s each on one H100.", "HSE06 search for a lower electronic state in our DFT code, 6 runs (74 atoms): 26 to 47 s each on one H100.", "r²SCAN+rVV10 search for a lower electronic state in our DFT code, 5 runs (74 atoms): 320 to 746 s each on 16 vCPUs (AMD EPYC 9755).", "screened hybrid single point in our DFT code (75 atoms): 23 s on one H200.", "screened hybrid single point with a search for a lower electronic state in our DFT code, 5 runs (74 atoms): 39 to 94 s each on one H100.", "rev-vdW-DF2 single point in our DFT code (75 atoms): 21 s on 16 vCPUs (AMD EPYC).", "rev-vdW-DF2 relaxation with a search for a lower electronic state in our DFT code, 5 runs (74 atoms): 75 to 221 s each on 16 vCPUs (AMD EPYC 9755).", "r²SCAN+rVV10 spin–orbit single point in our DFT code (75 atoms): 12 s on one H100.", "r²SCAN+rVV10 spin–orbit single point with a search for a lower electronic state in our DFT code, 5 runs (74 atoms): 20 to 45 s each on one H100."]}